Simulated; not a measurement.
{"property": "core-level binding energies and their shifts (XPS)", "surface": "bare bixbyite In₂O₃(111)", "species": "TiCl4 (titanium tetrachloride), after a reaction on the surface. It is split into Cl3Ti (bonded to the surface's In and O) and Cl (bonded to the surface's In). Within the adsorbate 1 Ti–Cl bond opened. Within the slab 1 In–O bond opened.", "structure_from": "r²SCAN+rVV10 in our DFT code relaxed it, after a search with a learned potential. That search was for the whole adsorbate and met this product on the way, so other products may lie lower, and the barrier to it wasn't calculated. In that functional it lies at -3.20 eV from the clean slab and the free adsorbate.", "series": ["Core levels of the products of the adsorption of compounds of Ti on bare bixbyite In₂O₃(111), changing the ligands", "Core levels of the products of the adsorption of the compounds MCl4 on bare bixbyite In₂O₃(111), changing the central atom M", "Core levels of the products of the adsorption of TiCl4 on bare oxides, changing the oxide", "Core levels of the products of the adsorption of TiCl4 on bixbyite In₂O₃(111), changing how the surface is ended"], "slab": "The slab was cut from the bulk crystal, with 3 trilayers, of which the lowest is held. Its back is bare and relaxed. Here its cell has 72 O, 48 In, Ti and 4 Cl in all, on 1.78 nm², which makes 0.56 of the added species per nm².", "definition": "A binding energy is the energy that takes one electron out of that atom's core shell, with the other electrons relaxed and the nuclei held, as in the main line of an X-ray photoelectron spectrum (XPS). It counts from the clean face's vacuum level, with the substrate's own lines held where they are on the clean face, as spectra are aligned in practice. A measured spectrum counts from the sample's Fermi level, and so lies several eV lower, so it's the distances between the lines here, the substrate's included, that compare with one. A shift is this line less the other, so that a positive one is a higher binding energy. Its initial-state part is the change in the depth of the shell's Kohn–Sham level without a hole, and its final-state part is the rest, which is negative where the hole is better screened. Satellites, multiplets and vibrations are left out.", "method": "Plane-wave PAW DFT in VASP 6.6.1, in r²SCAN, HSE06 and PBEsol, all on that one structure, with a cutoff of 450 eV, real-space projectors, Gaussian smearing of 0.05 eV, the Γ point, and the Coulomb kernel cut off across the vacuum. The PAW files are O, In_d, Ti_sv and Cl_GW. Each energy is the difference of two self-consistent total energies, with and without the hole (ΔSCF). The hole is spherical and has no spin, and the rest of the core is frozen. The runs have no spin. The electron leaves the slab. Our own classical correction turns the thin slab, with a hole in every cell, into a thick solid with one hole. It treats the hole as a charge in a layered dielectric (after Komsa and Pasquarello, Phys. Rev. Lett. 110, 095505, 2013), whose permittivity is the slab's own answer to a field in r²SCAN. With a hole the bands' fillings are held, with few or no empty bands, so VASP's warnings of too few bands and of their order are expected. The energy is minimised until a step gains under 3 meV, or for at most 16 steps (twice, if those still gain over 30), in PBEsol from the ground state's orbitals, and then in each other functional from the last one's. That aims at the state which grows out of the ground state, though where the hole pulls an empty level down, electrons can drift into it. Charges are Bader's, from critic2, and count the hole's own. They're only a rough guide to a shift, since a hole makes its atom's basin swell, and the border between two atoms of one element moves easily. So a species' gain of Bader electrons overstates what the hole draws from the slab, most of all where its atom is bonded to the surface. A bond here is a distance within about 0.4 Å of the sum of two covalent radii.", "scale": "The calculation gives only differences, so each functional is made to match one measured line of each element, which no shift depends on: Ti 2p3/2 at 453.8 eV from the Fermi level in titanium (as given by the X-Ray Data Booklet), with HSE06 made to match r²SCAN on TiCl4 gas instead; Cl 2p3/2 at 207.39 eV in HCl gas (as given by Beach, 1985); In 3d5/2 at 443.9 eV from the Fermi level in indium (as given by the X-Ray Data Booklet), with HSE06 made to match r²SCAN on InMe3 gas instead; O 1s at 539.9 eV in H2O gas (as given by Ozaki et al., 2016). ", "known_errors": "Our lab check was on OH, water and small molecules on oxides, half of them on TiO₂. r²SCAN missed 14 measured shifts between two lines of one element in one sample by 0.30 eV on average, or 11% of their mean size (HSE06 by 0.31 eV and PBEsol by 0.29 eV), and by 1.1 at most, and had the right sign in 14 of the 14 of 0.2 eV or more. It missed 4 distances between lines of unlike elements by 0.34 eV on average, or 0.16% (HSE06 by 0.26 eV and PBEsol by 0.53 eV), and by 0.5 at most. That met our own marks. It had no case like this one, with such a species on this sort of substrate, so these values' errors may be larger. A transition metal's own line in a compound is less sure: r²SCAN missed 6 measured shifts of Ti, Cr, Fe and Co between gases by 0.45 eV on average, or 18% (HSE06 by 0.30 eV). The scale of Ti and In is set in a metallic crystal, and carries over to other materials less well. On such scales r²SCAN's binding energies of gases were off from measurements by -0.1 to +0.1 eV for Sn, -1.2 to -0.3 eV for Ti, -1.1 to -0.3 eV for Cr, +0.3 to +0.4 eV for Fe and +0.2 to +0.9 eV for Co (at most 0.3%), and no other element was tested. A distance between such a line and another element's has that error too, and shifts between like compounds should be surer. On the molecules by which we chose the PAW files, r²SCAN's shifts differed on average from those of all-electron PySCF, whose whole core relaxes, by 0.09 eV for Ti (3%; 3 molecules; 0.10 eV in the final-state part alone), 0.09 eV for Cl (3%; 7 molecules; 0.03 eV in the final-state part alone), 0.04 eV for In (2%; 3 molecules; 0.08 eV in the final-state part alone) and 0.03 eV for O (2%; 8 molecules; 0.05 eV in the final-state part alone). In tests on a few insulators and semiconductors, a line moved by 0.03 eV on average and 0.16 at most with the holes twice as far apart, at the same coverage (21 holes, in PBEsol); by 0.03 eV on average and 0.10 at most with a thicker slab (9 holes, in PBEsol); by 0.01 eV on average and 0.08 at most with a finer k-mesh (15 holes, in PBEsol); by 0.03 eV on average and 0.13 at most with a cutoff of 600 eV and exact projectors (9 holes, in r²SCAN). Between our thin slabs of one compound, the distance of the substrate's own lines from each other varies by up to about 0.4 eV (0.7 in SrTiO₃). No shift of a surface species from a free molecule was checked against measurements, and such a one also has the error of the face's vacuum level. The lines are for this coverage, and include the field of the species in the other cells. In three PBEsol tests outside metals, a quarter of the coverage moved a line by 0.14 to 0.37 eV, or 14 to 27% of the species' change to the vacuum level. A line also depends on its structure: bonds 0.02 Å shorter moved one molecule's Hf 4f by 0.22 eV.", "substrate": {"about": "Its own lines are of a hole on one atom near the clean slab's middle, which is only 4 Å under its outermost atoms, moved by their initial-state shifts to the mean of that element's atoms there.", "binding_energy_eV": {"In 3d5/2": {"r²SCAN": 449.37, "HSE06": 449.38, "PBEsol": 449.3}, "O 1s": {"r²SCAN": 534.94, "HSE06": 534.9, "PBEsol": 535.11}}, "standard_deviation_of_those_atoms'_levels_in_r²SCAN_eV": {"In": 0.1, "O": 0.14}, "electronic_permittivity_in_the_slab's_middle_in_r²SCAN": 4.5, "change_of_the_vacuum_level_from_the_clean_face's_in_r²SCAN_eV": 0.74}, "lines": [{"line": "Ti 2p3/2", "atom": "Ti1", "which_is": "Ti in Cl3Ti, bonded to 3 Cl, and to 3 O of the surface", "atoms_like_it_with_itself": 1, "bond_lengths_ang": {"Cl": [2.2, 2.27, 2.52], "surface O": [1.82, 2.12, 2.46]}, "height_over_the_clean_face's_outermost_heavy_atom_ang": 1.0, "doubt": "Its energy was slow to settle, probably as electrons drifted into a level that the hole pulls down. So every functional's value may include some or all of that transfer, and a measured line may be split, or lie higher. ", "binding_energy_eV": {"r²SCAN": 463.01, "HSE06": 463.2, "PBEsol": 462.62}, "shifts": [{"from": "free TiCl4's Ti bonded to 4 Cl", "eV": {"r²SCAN": -1.95, "HSE06": -1.76, "PBEsol": -1.93}, "initial-state_part_in_r²SCAN_eV": -0.39, "final-state_part_in_r²SCAN_eV": -1.56}], "in_r²SCAN": {"bader_charge_without_and_with_the_hole_e": [2.12, 1.86], "species'_gain_of_bader_electrons_with_the_hole": 0.67, "correction_for_the_hole's_images_already_included_eV": 1.84}}, {"line": "Cl 2p3/2", "atom": "Cl2", "which_is": "Cl, bonded to 2 In of the surface", "atoms_like_it_with_itself": 1, "bond_lengths_ang": {"surface In": [2.63, 2.65]}, "height_over_the_clean_face's_outermost_heavy_atom_ang": 0.9, "binding_energy_eV": {"r²SCAN": 203.54, "HSE06": 203.51, "PBEsol": 203.57}, "shifts": [{"from": "free TiCl4's Cl bonded to Ti", "eV": {"r²SCAN": -2.49, "HSE06": -2.56, "PBEsol": -2.46}, "initial-state_part_in_r²SCAN_eV": -1.16, "final-state_part_in_r²SCAN_eV": -1.33}], "in_r²SCAN": {"bader_charge_without_and_with_the_hole_e": [-0.64, 0.04], "species'_gain_of_bader_electrons_with_the_hole": 0.27, "correction_for_the_hole's_images_already_included_eV": 1.81}}, {"line": "Cl 2p3/2", "atom": "Cl3", "which_is": "Cl in Cl3Ti, bonded to Ti, and to In of the surface", "atoms_like_it_with_itself": 1, "bond_lengths_ang": {"Ti": [2.52], "surface In": [2.57]}, "height_over_the_clean_face's_outermost_heavy_atom_ang": 1.4, "binding_energy_eV": {"r²SCAN": 203.84, "HSE06": 203.86, "PBEsol": 203.83}, "shifts": [{"from": "free TiCl4's Cl bonded to Ti", "eV": {"r²SCAN": -2.19, "HSE06": -2.21, "PBEsol": -2.2}, "initial-state_part_in_r²SCAN_eV": -0.98, "final-state_part_in_r²SCAN_eV": -1.21}], "in_r²SCAN": {"bader_charge_without_and_with_the_hole_e": [-0.64, 0.04], "species'_gain_of_bader_electrons_with_the_hole": 0.28, "correction_for_the_hole's_images_already_included_eV": 1.89}}, {"line": "Cl 2p3/2", "atom": "Cl4", "which_is": "Cl in Cl3Ti, bonded to Ti", "atoms_like_it_with_itself": 2, "bond_lengths_ang": {"Ti": [2.27]}, "height_over_the_clean_face's_outermost_heavy_atom_ang": 2.2, "binding_energy_eV": {"r²SCAN": 203.51, "HSE06": 203.53, "PBEsol": 203.53}, "shifts": [{"from": "free TiCl4's Cl bonded to Ti", "eV": {"r²SCAN": -2.52, "HSE06": -2.54, "PBEsol": -2.5}, "initial-state_part_in_r²SCAN_eV": -1.25, "final-state_part_in_r²SCAN_eV": -1.27}], "in_r²SCAN": {"bader_charge_without_and_with_the_hole_e": [-0.56, 0.07], "species'_gain_of_bader_electrons_with_the_hole": 0.29, "range_of_the_like_atoms'_initial-state_shifts_from_this_one_eV": [0.0, 0.22], "correction_for_the_hole's_images_already_included_eV": 1.95}}, {"line": "In 3d5/2", "atom": "In5", "which_is": "surface In bonded to 5 O, and to Cl of the species", "atoms_like_it_with_itself": 2, "bond_lengths_ang": {"O": [2.11, 2.17, 2.23, 2.27, 2.27], "species Cl": [2.65]}, "height_over_the_clean_face's_outermost_heavy_atom_ang": -0.9, "binding_energy_eV": {"r²SCAN": 449.69, "HSE06": 449.7, "PBEsol": 449.59}, "shifts": [{"from": "the substrate's own line", "eV": {"r²SCAN": 0.32, "HSE06": 0.31, "PBEsol": 0.3}, "initial-state_part_in_r²SCAN_eV": 0.24, "final-state_part_in_r²SCAN_eV": 0.08}], "in_r²SCAN": {"bader_charge_without_and_with_the_hole_e": [1.91, 2.31], "correction_for_the_hole's_images_already_included_eV": 1.69}}, {"line": "O 1s", "atom": "O6", "which_is": "surface O bonded to 3 In, and to Ti of the species", "atoms_like_it_with_itself": 1, "bond_lengths_ang": {"In": [2.13, 2.21, 2.22], "species Ti": [2.46]}, "height_over_the_clean_face's_outermost_heavy_atom_ang": -0.5, "binding_energy_eV": {"r²SCAN": 534.97, "HSE06": 534.94, "PBEsol": 535.14}, "shifts": [{"from": "the substrate's own line", "eV": {"r²SCAN": 0.03, "HSE06": 0.04, "PBEsol": 0.03}, "initial-state_part_in_r²SCAN_eV": 0.09, "final-state_part_in_r²SCAN_eV": -0.06}], "in_r²SCAN": {"bader_charge_without_and_with_the_hole_e": [-1.27, -0.82], "correction_for_the_hole's_images_already_included_eV": 1.75}}, {"line": "O 1s", "atom": "O7", "which_is": "surface O bonded to 3 In, and to Ti of the species", "atoms_like_it_with_itself": 1, "bond_lengths_ang": {"In": [2.19, 2.19, 2.23], "species Ti": [2.12]}, "height_over_the_clean_face's_outermost_heavy_atom_ang": -0.5, "binding_energy_eV": {"r²SCAN": 535.39, "HSE06": 535.38, "PBEsol": 535.52}, "shifts": [{"from": "the substrate's own line", "eV": {"r²SCAN": 0.45, "HSE06": 0.48, "PBEsol": 0.41}, "initial-state_part_in_r²SCAN_eV": 0.44, "final-state_part_in_r²SCAN_eV": 0.01}], "in_r²SCAN": {"bader_charge_without_and_with_the_hole_e": [-1.27, -0.82], "correction_for_the_hole's_images_already_included_eV": 1.75}}, {"line": "In 3d5/2", "atom": "In8", "which_is": "surface In bonded to 4 O, and to Cl of the species", "atoms_like_it_with_itself": 1, "bond_lengths_ang": {"O": [2.09, 2.1, 2.12, 2.18], "species Cl": [2.63]}, "height_over_the_clean_face's_outermost_heavy_atom_ang": -0.8, "binding_energy_eV": {"r²SCAN": 449.61, "HSE06": 449.62, "PBEsol": 449.55}, "shifts": [{"from": "the substrate's own line", "eV": {"r²SCAN": 0.24, "HSE06": 0.24, "PBEsol": 0.25}, "initial-state_part_in_r²SCAN_eV": 0.17, "final-state_part_in_r²SCAN_eV": 0.07}], "in_r²SCAN": {"bader_charge_without_and_with_the_hole_e": [1.88, 2.29], "correction_for_the_hole's_images_already_included_eV": 1.7}}, {"line": "O 1s", "atom": "O9", "which_is": "surface O bonded to 2 In, and to Ti of the species", "atoms_like_it_with_itself": 1, "bond_lengths_ang": {"In": [2.22, 2.26], "species Ti": [1.82]}, "height_over_the_clean_face's_outermost_heavy_atom_ang": -0.1, "binding_energy_eV": {"r²SCAN": 535.57, "HSE06": 535.55, "PBEsol": 535.67}, "shifts": [{"from": "the substrate's own line", "eV": {"r²SCAN": 0.63, "HSE06": 0.65, "PBEsol": 0.56}, "initial-state_part_in_r²SCAN_eV": 0.61, "final-state_part_in_r²SCAN_eV": 0.02}], "in_r²SCAN": {"bader_charge_without_and_with_the_hole_e": [-1.17, -0.77], "correction_for_the_hole's_images_already_included_eV": 1.82}}], "agreement_of_the_functionals": {"shifts_whose_sign_they_agree_on": 8, "shifts_whose_sign_they_disagree_on": 0, "other_shifts_within_0.1_eV_of_zero_in_one_or_more": 1, "their_mean_span": "0.06 eV, or 5% of the shifts' mean size"}, "clean_face's_top_atoms'_binding_energies_in_r²SCAN_eV": ["O bonded to 3 In, 0.0 Å deep: 534.11", "In bonded to 6 O, 0.8 Å deep: 448.85", "In bonded to 6 O, 1.1 Å deep: 449.18", "In bonded to 5 O, 0.9 Å deep: 449.55", "O bonded to 4 In, 1.8 Å deep: 534.76", "O bonded to 3 In, 0.4 Å deep: 534.51", "O bonded to 3 In, 0.5 Å deep: 534.94"], "structure": {"about": "In Å, with z along the outward normal. The atoms with lines are numbered, and the rest of the species and the slab's nearest atoms follow.", "cell_ang": [[14.324, 0.0, 0.0], [-7.162, 12.405, 0.0], [0.0, 0.0, 21.0]], "atoms": ["Ti1 0.00 0.00 0.00", "Cl2 5.12 0.78 -0.07", "Cl3 -2.03 -1.42 0.44", "Cl4 1.46 -1.27 1.17", "In5 5.47 -1.08 -1.92", "O6 0.22 -1.93 -1.51", "O7 -1.31 0.81 -1.45", "In8 3.63 2.12 -1.77", "O9 1.27 0.70 -1.10", "Cl -0.40 1.60 1.45", "O 3.67 4.04 -0.96", "O 5.31 2.78 -2.85", "O 7.12 -2.33 -1.50", "O 3.72 0.19 -2.64", "In 2.17 -1.17 -1.89", "O 3.80 -2.39 -1.48", "O 1.99 2.98 -2.94", "In 0.11 2.32 -2.17", "In -1.78 -1.23 -2.11", "In -0.08 -4.11 -1.84", "O 5.57 -1.42 -4.12", "In -3.14 1.75 -2.30", "O 7.21 0.26 -2.46", "O -2.02 -3.22 -2.68", "O 10.58 -0.32 -2.39", "O -1.76 3.31 -2.80", "O 1.83 -1.32 -3.97", "O -1.48 -0.89 -4.21", "O -0.06 1.69 -4.33", "In 5.29 4.92 -2.07", "In 8.72 -1.30 -2.33", "O 0.29 -4.22 -3.94", "In 1.96 5.04 -1.75", "In 3.72 -0.36 -4.74"]}, "run_times": ["the ground state of a slab in VASP, in PBEsol and then r²SCAN and then HSE06, with its answer to a field (125 atoms): 3,905 s on 16 vCPUs (Intel Xeon).", "a core hole of a slab in VASP, in PBEsol and then r²SCAN and then HSE06, 9 runs (125 atoms): 2,225 to 4,303 s each on 16 vCPUs (AMD EPYC, Intel Xeon)."]}